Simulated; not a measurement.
{"material": "amorphous Al₆₈Hf₂₀Nb₁₂ oxide", "nominal_atomic_percent": {"Al": 25.0, "Hf": 7.35, "Nb": 4.41, "O": 63.24}, "how_its_cells_were_made": "The learned potential PET-MAD-S 1.6 cooled 6 melts of about 102 atoms (starting temperature 3000 to 3500 K) at 66 to 78 K/ps, with its pressure corrected to DFT's, to 45% of their starting temperature, and then to 300 K in a few ps. VASP, in r²SCAN+rVV10 without spin, then relaxed each glass's atoms and volume at 0 K. Springs kept the hot anions from pairing. So fast a quench leaves more disorder than a real glass has, and the composition may really crystallise or unmix.", "cell": "Number 6 of 6. One cell's values scatter about the glass's.", "atoms_in_the_cell": {"Al": 26, "Hf": 8, "Nb": 4, "O": 65}, "structure": {"method": "A learned potential's quench, last relaxed in r²SCAN+rVV10 by our DFT code.", "cubic_cell_side_angstrom": 10.35, "positions_angstrom": {"Al": [[9.48, 9.78, 7.2], [6.42, 2.82, 6.33], [9.94, 7.33, 8.25], [0.69, 1.48, 7.75], [3.82, 3.66, 7.64], [2.8, 9.89, 2.68], [8.18, 0.56, 4.44], [4.51, 8.86, 6.13], [8.67, 2.02, 1.6], [9.99, 4.42, 8.09], [9.67, 6.99, 5.31], [7.44, 8.47, 5.04], [3.3, 2.28, 1.99], [4.74, 0.25, 0.35], [5.38, 10.24, 3.45], [7.98, 1.85, 8.9], [4.99, 7.76, 8.9], [3.13, 0.25, 8.28], [1.07, 0.56, 0.43], [1.51, 9.04, 5.67], [6.0, 3.01, 1.32], [5.0, 7.19, 3.55], [9.02, 9.67, 10.17], [6.2, 0.03, 8.37], [0.76, 1.45, 3.68], [6.56, 8.83, 1.21]], "Hf": [[3.49, 1.29, 5.36], [8.32, 3.66, 4.14], [2.56, 6.41, 7.46], [2.21, 8.11, 0.05], [6.28, 5.98, 6.49], [1.68, 6.8, 3.0], [3.76, 5.08, 0.56], [3.88, 4.38, 4.24]], "Nb": [[0.95, 4.13, 5.46], [0.52, 4.55, 1.08], [7.41, 4.91, 9.52], [8.26, 6.72, 2.27]], "O": [[2.88, 7.76, 5.93], [10.19, 6.12, 2.29], [10.19, 2.74, 4.7], [2.23, 3.67, 1.33], [9.04, 5.87, 8.47], [7.25, 2.62, 2.58], [5.74, 7.87, 5.17], [7.97, 7.06, 6.12], [3.72, 6.18, 2.77], [9.39, 1.03, 8.14], [5.56, 4.04, 7.49], [7.47, 0.21, 9.61], [3.12, 10.01, 6.59], [5.07, 0.05, 5.23], [8.41, 9.79, 5.81], [0.3, 4.08, 9.72], [6.33, 7.41, 2.3], [9.04, 8.77, 8.62], [7.07, 9.74, 3.77], [3.2, 4.63, 9.0], [4.67, 0.65, 8.98], [2.22, 2.63, 4.4], [7.5, 2.7, 0.15], [4.21, 8.83, 3.29], [1.83, 6.11, 0.92], [5.77, 4.58, 0.37], [0.69, 0.12, 6.59], [1.22, 7.06, 8.89], [4.54, 6.65, 7.47], [0.7, 5.51, 6.92], [1.9, 5.04, 4.05], [0.54, 3.12, 7.19], [3.92, 1.01, 3.16], [3.1, 10.04, 0.79], [7.55, 2.02, 5.11], [8.42, 5.52, 0.6], [7.31, 4.35, 5.76], [4.5, 3.65, 2.47], [6.54, 6.38, 8.79], [3.99, 6.9, 10.21], [0.51, 9.27, 0.03], [2.96, 4.59, 6.3], [9.63, 0.98, 0.52], [8.37, 3.59, 8.36], [1.82, 10.32, 4.28], [5.24, 5.66, 4.72], [9.39, 0.97, 3.2], [9.75, 5.19, 4.87], [7.57, 5.26, 3.1], [1.7, 1.01, 9.14], [5.88, 0.02, 1.72], [5.58, 8.89, 10.14], [1.63, 1.26, 2.04], [4.58, 2.02, 0.74], [9.75, 3.42, 2.1], [5.67, 8.92, 7.54], [8.28, 8.48, 1.02], [4.86, 2.83, 5.27], [3.2, 8.77, 8.75], [0.78, 7.73, 4.49], [6.72, 1.56, 7.59], [3.16, 2.04, 7.29], [0.01, 8.09, 6.67], [1.85, 8.51, 2.12], [8.66, 7.67, 3.88]]}}, "density": {"method": "The volume that VASP's r²SCAN+rVV10 gave after the learned potential's quench.", "known_error": "It was 4% from the measured density (root mean square) in 45 oxide glasses and dense films.", "g_per_cm3": 5.3}, "thermal_conductivity": {"method": "Calculated by the harmonic theory of Allen and Feldman, in r²SCAN+rVV10 without spin, by our plane-wave PAW DFT code. That relaxed the cell's atoms again at its volume, to 0.003 eV/Å, and found its force constants by perturbation theory, at 500 eV and Γ. They were interpolated to 4×4×4 wavevectors, with the long-ranged forces of the Born charges. A mode's diffusivity sums its couplings to the others by the heat flux, and we gave that sum's delta function a Gaussian's standard deviation of 1.4 meV, which is four spacings of the lower half of the modes. The modes have Bose–Einstein statistics, and the structure is frozen at every temperature. Anharmonicity, the long free paths of sound waves, any electrons' heat and a film's interfaces are left out.", "known_error": "It usually reads low, and it failed its check on films. For about 55 bulk oxide glasses at room temperature, it gave a median 0.8 of the measured value, and 0.65 to 1.1 for eight in ten. About a quarter of those were measured as diffusivities, which we multiplied by our own heat capacities. For 19 oxide and nitride films the median was 0.8 too, but that range was 0.5 to 1.6, and it predicted the changes between one laboratory's films no better than assuming none. In–Zn and In–Ga–Zn oxides read 0.45 to 0.75, and no oxide of Hf or Zr could be checked. Other temperatures are nearly unchecked, and the cold values can be much lower still, as Si₃N₄'s was at 100 K.", "at_300_k_w_per_m_k": 1.17, "along_x_y_and_z_at_300_k_w_per_m_k": [1.21, 1.14, 1.15], "by_temperature_w_per_m_k": {"100 K": 0.442, "150 K": 0.694, "200 K": 0.899, "250 K": 1.05, "300 K": 1.17, "400 K": 1.32, "500 K": 1.41, "600 K": 1.46}}, "dielectric_response": {"method": "Perturbation theory in r²SCAN+rVV10 by our DFT code, on a shifted 2×2×2 mesh, with the ions' part from the harmonic modes at Γ. One soft mode can dominate that part in a cell.", "known_error": "These weren't themselves checked against measurements. In 356 oxide cells both constants were a median 2% above those of a method in VASP, whose static constant erred by about 25% against measured oxides. That one was 1.6 to 1.8 times too high for five of nine films with much La or Zr, and only 0.4 to 0.6 of the four highest measured constants, those of Nb₂O₅, SrTa₂O₆, LaLuO₃ and a bismuth borate.", "electronic_dielectric_constant": 3.63, "static_dielectric_constant": 14.2, "mean_born_charges_e": {"Al": 3.01, "Hf": 4.77, "Nb": 5.41, "O": -2.12}}, "run_times": ["r²SCAN+rVV10 relaxation, perturbation theory with a field and Allen–Feldman sums in our DFT code (103 atoms): 532 s on 16 vCPUs (AMD EPYC)."]}